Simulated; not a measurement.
{"property": "how strain changes a hop's barrier", "host": "In0.5Ga0.5As ordered in (001) planes", "formula": "InGaAs2", "defect": "an interstitial La", "symbol": "La_i", "method": "Plane-wave PAW DFT, in a supercell of 256 sites with one k-point away from Γ, Gaussian smearing of 0.01 eV and no symmetry, at 0 K and without vibrations, dispersion or spin–orbit coupling. The starts are the lowest form and the highest saddle of the lowest path for long-range travel that a search with elastic bands had found in r²SCAN, without strain and with an older build. r²SCAN relaxed the atoms to 0.005 eV/Å without strain, and to 0.01 at each strain of the series. The saddle, to twice those forces, came from a minimum-mode search that tested its curvature and order once but not its ends, and was mostly followed by relaxations across that mode and our own Newton steps along it. HSE06 and PBEsol each moved the atoms again, without strain. Each method has its own lattice and elastic constants, and its cutoff's middle is 450 eV in r²SCAN, 390 eV in HSE06 and 390 eV in PBEsol. Each relaxed cell was searched for lower electronic states. A strained one starts from the unstrained structure and magnetic order, so another form may come lower under strain. Dipoles come from the stress less the perfect supercell's, averaged over the defect's own symmetry. Charged formation energies have Kumagai and Oba's correction, with r²SCAN's static permittivity and its slope in the strain. Their dipoles take the band edge's own slope, in place of the program's estimated offset. A barrier is a plain difference of energies.", "known_error": "This kind missed its check against measurements. The main methods missed five measured migration volumes, all small, by 93% of their mean size on average. Only one was in a host with a gap, germanium, where r²SCAN has the right sign but over twice the size. No saddle's anisotropy was checked. A migration volume can depend on the supercell's size, mostly in oxides and Ge. In r²SCAN a larger supercell changed 13 of 77 migration volumes by over 10% and 0.5 Å³, with a median of 19% among those. Ten of them were among the 32 in oxides, and two among the five in Ge.", "definitions": "Strain and stress are positive in tension. The conventional cell's a lies along x and its b in the plane of x and y, and tensors are listed as xx, yy, zz, yz, xz and xy. The elastic dipole is minus the formation energy's slope in the strain, with the atoms' chemical potentials fixed. The relaxation volume is that energy's slope in the pressure, where 1 Å³ is 6.24 meV/GPa. It's the crystal's change of volume at a fixed number of sites. An atom's listed neighbours are only its nearest, and may leave out bonds that are over about a tenth longer. This ordered cell's [1 0 0] is zinc blende's [1 1 0]. A charged defect's values depend on where its electrons go, and have the Fermi level tied to the valence band's top unless they name the conduction band. Where a strain splits either edge, dipoles and slopes take its mean. The barrier is the saddle's energy over the lowest form's, which needn't lie beside it, and leaves out the defect's formation. The migration dipole is the saddle's less the mean over the lowest form's orientations, and a positive migration volume means that pressure raises the barrier. Under biaxial strain the crystal is a film on the named plane with a free face, and under uniaxial stress a bar along the named direction with free sides, both by linear elasticity. Slopes are for the printed orientation under each equivalent plane or direction. The series takes at each sign the one that lowers the energy most, as if the defect could turn, and does so for the form and the saddle separately, so it gives the easiest copy of this hop, which needn't be enough for long-range travel. The barrier's slopes hold only while a strain splits the lowest form's orientations by less than kT.", "notes": ["Another saddle on the path lay within 0.15 eV of this one, and could become the highest under strain.", "Another form lay within 0.15 eV of the lowest, and could fall below it under strain.", "This charge needn't be the stable one at a given Fermi level.", "Without strain, one such path runs only within one plane, or any equivalent one, and the search found none as low that spreads further.", "The series has no value for the saddle at a biaxial strain of +2%, since the search left this saddle."], "host_crystal": {"space_group": "P-4m2", "a_b_c_Å": {"r²SCAN": [4.153, 4.153, 5.922], "HSE06": [4.16, 4.16, 5.926], "PBEsol": [4.144, 4.144, 5.903]}, "volume_per_atom_Å3": {"r²SCAN": 25.54, "HSE06": 25.64, "PBEsol": 25.35}, "bulk_modulus_GPa": {"r²SCAN": 64, "HSE06": 64, "PBEsol": 61}, "elastic_constants_in_r²SCAN_GPa": {"C11": 118, "C12": 25, "C13": 48, "C33": 99, "C44": 46, "C66": 24}, "band_gap_eV": {"r²SCAN": 0.3, "HSE06": 0.61}, "gap_under_pressure_meV_per_GPa": {"r²SCAN": 96.0, "HSE06": 103.9}}, "lowest_form": {"charge": 3, "net_spin_μB": 0, "structure_in_r²SCAN": {"point_group_within_0.04_Å": "mm2", "in_words": "One La lies between the sites, with 2 Ga at 2.93 Å, 6 As at 2.96 to 3.07 Å and 2 In at 3.03 Å. The host's other largest moves are In by 0.48 Å, In by 0.48 Å, Ga by 0.39 Å and Ga by 0.39 Å.", "nearest_atoms_Å": ["La 0.00 0.00 0.00", "Ga 0.00 -2.39 1.70", "Ga 0.00 2.39 1.70", "As 0.00 0.00 2.96", "As 2.14 -2.10 0.10", "As 2.14 2.10 0.10", "As -2.14 -2.10 0.10", "As -2.14 2.10 0.10", "In 2.48 0.00 -1.75", "In -2.48 0.00 -1.75", "As 0.00 0.00 -3.07"]}, "Bader_charges_and_volumes_in_r²SCAN": "La +1.52 e and 20.3 Å³; the perfect host's As -0.80 e and 30.9 Å³; the perfect host's Ga +0.78 e and 17.3 Å³; the perfect host's In +0.83 e and 22.9 Å³", "elastic_dipole_eV": {"r²SCAN": [22.7, 20.0, 13.3, 0.0, 0.0, 0.0], "HSE06": [22.1, 19.5, 12.6, 0.0, 0.0, 0.0]}, "relaxation_volume_Å3": {"r²SCAN": 47.1, "HSE06": 45.5}, "relaxation_volume_with_the_Fermi_level_at_the_conduction_band_Å3": {"r²SCAN": 93.3, "HSE06": 95.5}}, "saddle": {"charge": 3, "net_spin_μB": 0, "structure_in_r²SCAN": {"point_group_within_0.04_Å": "1", "in_words": "One La lies between the sites, with 2 As at 2.82 to 2.85 Å, 1 As at 3.01 Å, 1 Ga at 3.10 Å, 2 In at 3.13 to 3.21 Å, 3 As at 3.21 to 3.36 Å and 1 Ga at 3.31 Å. One Ga lies between the sites, with 2 As at 2.37 to 2.44 Å and 1 La at 3.31 Å. A site of Ga, which in the perfect crystal has 4 neighbours at a mean 2.48 Å, is empty, with 1 As at 2.61 Å and 3 As at 2.78 to 2.96 Å from its middle. The host's other largest moves are As by 0.48 Å, In by 0.46 Å, In by 0.46 Å and Ga by 0.35 Å.", "nearest_atoms_Å": ["Ga 1.01 1.06 0.74", "La -0.53 -1.31 -0.99", "As -0.43 2.61 1.80", "As 2.04 0.23 -1.32", "As -0.36 -1.84 1.80", "As -2.84 0.31 -1.20", "Ga -0.44 -4.06 0.46", "In -2.97 -1.78 -2.90", "Ga 4.01 0.14 0.23", "In 1.83 -2.08 -3.02", "As -2.52 -3.82 -1.10", "As -0.55 -1.81 -4.24", "As 1.61 -3.90 -1.09"]}, "Bader_charges_and_volumes_in_r²SCAN": "La +1.59 e and 22.1 Å³; Ga +0.60 e and 19.8 Å³", "elastic_dipole_eV": {"r²SCAN": [24.9, 18.4, 14.3, -0.9, 2.5, -1.6], "HSE06": [24.4, 19.0, 14.0, -1.1, 2.4, -1.1]}, "relaxation_volume_Å3": {"r²SCAN": 48.5, "HSE06": 48.2}, "relaxation_volume_with_the_Fermi_level_at_the_conduction_band_Å3": {"r²SCAN": 94.7, "HSE06": 98.1}}, "hop": {"largest_moves_between_its_ends": "Ga by (2.0, 1.6, -0.3) Å and La by (0.1, 1.1, 0.8) Å", "barrier_eV": {"r²SCAN": 0.76, "HSE06": 0.81, "PBEsol": 0.79}, "migration_dipole_eV": {"r²SCAN": [3.6, -2.9, 1.0, -0.9, 2.5, -1.6], "HSE06": [3.6, -1.8, 1.4, -1.1, 2.4, -1.1], "PBEsol": [2.9, -2.9, 0.9, -0.9, 1.6, -1.6]}, "migration_volume_Å3": {"r²SCAN": 1.4, "HSE06": 2.7, "PBEsol": 0.8}, "slopes_of_the_barrier": {"meV_per_%_of_biaxial_strain": {"(0 0 1)": {"r²SCAN": 3, "HSE06": -5, "PBEsol": 8}}, "meV_per_%_of_strain_under_uniaxial_stress": {"[1 0 0]": {"r²SCAN": -32, "HSE06": -30, "PBEsol": -28}, "[0 1 0]": {"r²SCAN": 35, "HSE06": 25, "PBEsol": 35}}}, "classical_rates_with_an_assumed_prefactor_of_1e13_per_s": {"at_400_°C": {"log10_of_hops_per_s": {"r²SCAN": 7.3, "HSE06": 6.9, "PBEsol": 7.1}, "factor_at_1_GPa_of_pressure": {"r²SCAN": 0.86, "HSE06": 0.75, "PBEsol": 0.92}, "range_of_the_methods_in_decades": 0.4}}}, "agreement_of_the_methods": "Each of the defect's volumes and slopes has 2 to 3 methods. Of the 8 that aren't close to zero, they differ on the sign of 1 (the biaxial slope for the barrier on (0 0 1)), and their range is a median 8% of the largest size.", "series_in_r²SCAN": {"hydrostatic_pressure": {"volume_change_%": [-1.5, 0.0, 1.5], "pressure_GPa": [1.0, 0.0, -0.92], "lowest_form": {"mean_distance_from_La_to_its_2_nearest_Ga_Å": [2.92, 2.931, 2.942]}, "saddle": {"mean_distance_from_La_to_its_3_nearest_As_Å": [2.881, 2.894, 2.909]}, "barrier_eV": [0.766, 0.761, 0.75]}, "biaxial_strain_on_(0 0 1)": {"strain_%": [-2.0, -1.0, 0.0, 1.0, 2.0], "stress_GPa": [-2.09, -1.0, 0.0, 0.94, 1.8], "volume_change_per_unit_strain": 1.04, "lowest_form": {"mean_distance_from_La_to_its_2_nearest_Ga_Å": [2.916, 2.924, 2.931, 2.939, 2.947]}, "saddle": {"mean_distance_from_La_to_its_3_nearest_As_Å": [2.87, 2.882, 2.894, 2.908, null]}, "barrier_eV": [0.729, 0.75, 0.761, 0.755, null]}, "uniaxial_stress_along_[1 0 0]_unless_another_is_named": {"strain_%": [-1.0, 0.0, 1.0], "stress_GPa": [-0.98, 0.0, 0.93], "volume_change_per_unit_strain": 0.51, "lowest_form": {"direction": ["[0 1 0]", null, "[1 0 0]"], "mean_distance_from_La_to_its_2_nearest_Ga_Å": [2.927, 2.931, 2.934]}, "saddle": {"direction": ["[0 1 0]", null, "[1 0 0]"], "mean_distance_from_La_to_its_3_nearest_As_Å": [2.89, 2.894, 2.903]}, "barrier_eV": [0.736, 0.761, 0.742]}}, "run_times": ["r²SCAN relaxation and search for lower states of the perfect supercell, in the DFT code (256 atoms): 312 s on 32 vCPUs (AMD EPYC).", "r²SCAN relaxation and search for lower states, in the DFT code (257 atoms): 655 s on 32 vCPUs (Intel Xeon).", "r²SCAN relaxations and searches for lower states under strain of the perfect supercell, in the DFT code, 4 runs (256 atoms): 576 to 941 s each on 32 vCPUs (AMD EPYC).", "r²SCAN relaxations and searches for lower states under strain, in the DFT code (257 atoms): 3,082 s on 32 vCPUs (AMD EPYC).", "r²SCAN saddle search and search for lower states, in the DFT code (257 atoms): 2,950 s on 32 vCPUs (Intel Xeon).", "r²SCAN saddle searches and searches for lower states under strain, in the DFT code (257 atoms): 5,708 s on 32 vCPUs (AMD EPYC).", "HSE06 relaxation and search for lower states of the perfect supercell, in the DFT code (256 atoms): 104 s on one H200.", "HSE06 relaxation and search for lower states, in the DFT code (257 atoms): 116 s on one H100.", "HSE06 saddle search and search for lower states, in the DFT code (257 atoms): 154 s on one H100.", "PBEsol relaxation and search for lower states of the perfect supercell, in the DFT code (256 atoms): 207 s on 32 vCPUs (AMD EPYC).", "PBEsol relaxation and search for lower states, in the DFT code (257 atoms): 319 s on 32 vCPUs (Intel Xeon).", "PBEsol saddle search and search for lower states, in the DFT code (257 atoms): 1,788 s on 32 vCPUs (Intel Xeon)."]}